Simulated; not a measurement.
{"formula": "ScRhF6", "space_group": "R-3", "property": "lattice thermal conductivity", "of": {"temperature_K": 300}, "method": {"name": "the phonons' Boltzmann equation with three-phonon, four-phonon and isotope scattering, and wave-like tunnelling between branches, on forces from r²SCAN", "program": "The DFT code, phono3py 4.13 and FourPhonon 1.3, with our own scripts for the force constants", "known_error": "In our test of r²SCAN near 300 K on 44 crystals that are bonded in three dimensions, it lay typically 13% above single crystals' measured values and 50% above polycrystals', and one in ten was off by a factor of 2."}, "notes": ["The crystal is taken as perfectly ordered, and any mixing of its elements on one kind of site, as in a solid solution, would usually lower the conductivity, and greatly if their masses differ widely.", "The conductivity is a mean over directions, for the perfect lattice as it is at 0 K, whether or not that survives to this temperature.", "The force constants were fitted to the forces in 170 randomly displaced supercells, with Born charges found by perturbation theory with r²SCAN.", "The strongest bonds set the cubic forces' share, which says little of a loosely held atom.", "The carriers' medians are weighted by the heat that each mode carries, and that of the free path needn't be the product of the other two. These medians follow whichever modes still carry the heat, so more scattering can raise them.", "Branches are counted from the lowest at each wavevector.", "The phonons' mesh has 1,089 wavevectors, and a listed mode's share of the heat is that of all its equivalent wavevectors together. The modes nearest Γ also stand for the longer waves that the mesh misses, so their shares, and those of the lowest frequencies, depend on the mesh.", "Tunnelling between branches is in the conductivity, and is left out of the shares of the heat and of the medians.", "Wavevectors q are in the reciprocal axes of the conventional cell.", "The remaining notes are on the crystal's structure and ground state.", "In our tests on compounds of Rh, Ir, Pd, Pt or Au with oxygen or a halogen, the gap in r²SCAN was typically 30 to 50% narrower than HSE06's, which may itself be too wide."], "values": {"conductivity_W_per_m_K": 8.4, "conductivity_by_axis_W_per_m_K": {"a": 7.2, "b": 7.2, "c": 11}, "isotopically_pure_conductivity_W_per_m_K": 8.4, "conductivity_in_100_nm_grains_W_per_m_K": 6.4, "conductivity_by_axis_within_one_100_nm_grain_W_per_m_K": {"a": 5.7, "b": 5.7, "c": 7.8}, "frequency_below_which_heat_is_carried_in_100_nm_grains_cm-1": {"50%": 80, "90%": 290}, "percent_of_heat_by_the_lowest_three_branches_in_100_nm_grains": 74, "lattice_thermal_diffusivity_mm2_per_s": 3.3, "isochoric_heat_capacity_MJ_per_m3_K": 2.56, "heat_carriers": {"median_free_path_nm": 23, "median_speed_km_per_s": 3.1, "median_lifetime_ps": 6.7, "percent_of_heat_capacity_that_carries_half_the_heat": 2.6}, "frequency_below_which_heat_is_carried_cm-1": {"50%": 68, "90%": 259}, "percent_of_heat_by_frequency_cm-1": {"0 to 50": 35, "50 to 100": 39, "100 to 150": 8, "150 to 200": 6, "200 to 250": 2, "250 to 300": 4, "300 to 350": 3, "over 350": 3}, "percent_of_heat_by_branch": {"1": 35, "2": 30, "3": 15, "4": 1, "5": 1, "6": 4, "7 to 24": 15}, "modes_that_carry_the_most_heat": [{"branch": 1, "at": "q = (1/11, 0, 0)", "equivalent_wavevectors": 6, "frequency_cm-1": 18, "speed_km_per_s": 3.7, "lifetime_ps": 54, "percent_of_heat": 3.4}, {"branch": 2, "at": "q = (1/11, 0, 0)", "equivalent_wavevectors": 6, "frequency_cm-1": 19, "speed_km_per_s": 3.7, "lifetime_ps": 51, "percent_of_heat": 3.1}, {"branch": 2, "at": "q = (0, 1/11, 1/3)", "equivalent_wavevectors": 6, "frequency_cm-1": 26, "speed_km_per_s": 3.4, "lifetime_ps": 49, "percent_of_heat": 2.6}, {"branch": 3, "at": "q = (1/11, 0, 0)", "equivalent_wavevectors": 6, "frequency_cm-1": 30, "speed_km_per_s": 5.1, "lifetime_ps": 20, "percent_of_heat": 2.4}, {"branch": 1, "at": "q = (0, 1/11, 1/3)", "equivalent_wavevectors": 6, "frequency_cm-1": 23, "speed_km_per_s": 2.8, "lifetime_ps": 43, "percent_of_heat": 1.5}, {"branch": 2, "at": "q = (1/11, 1/11, 1/3)", "equivalent_wavevectors": 6, "frequency_cm-1": 40, "speed_km_per_s": 4.2, "lifetime_ps": 20, "percent_of_heat": 1.2}, {"branch": 2, "at": "q = (2/11, −1/11, 1/3)", "equivalent_wavevectors": 6, "frequency_cm-1": 38, "speed_km_per_s": 4.2, "lifetime_ps": 20, "percent_of_heat": 1.2}, {"branch": 1, "at": "q = (1/11, 0, 1/3)", "equivalent_wavevectors": 6, "frequency_cm-1": 20, "speed_km_per_s": 2.0, "lifetime_ps": 67, "percent_of_heat": 1.2}], "heat_capacity_weighted_anharmonic_linewidth_percent_of_frequency": 2.2, "cubic_forces_at_classical_thermal_displacements_percent_of_harmonic": 18, "four_phonon_percent_of_heat_carrying_phonons_scattering": 9, "tunnelling_percent_of_conductivity": 4}, "structure": {"cell": {"a": 5.125, "c": 13.944}, "sites": [["Sc", "3a", 0, 0, 0], ["Rh", "3b", 0, 0, 0.5], ["F", "18f", 0.0053, 0.3717, 0.2494]], "relaxed_in": "r²SCAN", "starting_structure": "a calculated one, made by putting other elements into a structure from the Materials Project or the Crystallography Open Database and relaxing it with the learned potential PET-OMat"}, "ground_state": {"method": "r²SCAN", "program": "dft", "energy_above_hull_meV_per_atom": 22, "magnetic_order": "none"}, "notes_on_the_results": {"notes": ["The conductivity would be 10% higher without four-phonon scattering, and 3% lower in the relaxation-time approximation.", "Our own correction for the longest sound waves, which phono3py's mesh samples poorly, gives 8% of the conductivity.", "The grains' walls are taken to scatter every phonon. The conductivity in grains includes 0.38 W/(m K) of tunnelling, which was calculated again with the walls' scattering added to the modes' widths. The values by axis within one grain include tunnelling.", "Tunnelling isn't calculated again for the mean values without four-phonon scattering and with one isotope of each element, but is held at 0.38 W/(m K).", "By the fitted force constants, the lowest optical mode at Γ is 131 cm⁻¹, with 100% of its kinetic energy on F; and the lowest mode of the waves that double the cell, at q = (0, 1/2, 1), is 69 cm⁻¹, moving the atoms mostly perpendicular to c, with 45% of its kinetic energy on Rh, 39% on F and 15% on Sc. A mode can be low because its atoms are heavy, so these shares needn't show which atom is held most loosely.", "A separate calculation of its harmonic spectrum, by frozen waves, found no imaginary mode at its own wavevectors."]}, "run_times": {"this_property": ["Drawing of randomly displaced supercells: 1 s on 4 vCPUs (AMD EPYC).", "r²SCAN single point, 174 runs: from 7 s (24 atoms, 9 k-points) to 25 s (40 atoms, 12 k-points) on 4 vCPUs (AMD EPYC), summing to 44 min.", "r²SCAN DFPT permittivity and Born charges with their ground state (8 atoms, 162 k-points, further k-points of its own for the field's response): 9 s on 16 vCPUs (AMD EPYC).", "phono3py and FourPhonon, phonon Boltzmann transport with three-phonon scattering and randomly sampled four-phonon processes, after a fit of force constants to given forces (8 atoms, 1,089 three-phonon q-points): 3.0 min on 16 vCPUs (AMD EPYC).", "Together these used 3.8 vCPU-hours."]}}